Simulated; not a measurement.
{"formula": "PdAgAu6", "space_group": "Amm2", "property": "Mössbauer parameters", "of": {"nucleus": "197Au"}, "method": {"name": "r²SCAN", "program": "dft", "known_error": "Those of linear gold(I) were 11 to 38% too small, and those of square-planar gold(III) up to 1.9 mm/s off, most of all where the measured one is near zero."}, "notes": ["Spin–orbit coupling is left out, which can move the gradients at and beside Au. In our tests it moved some heavy elements' by next to nothing, and Bi's in Bi₂Se₃ by over half.", "Where the asymmetry is near 1, the signs and Vzz's axis say little."], "caution": "Some of these results are doubtful; see the notes after them.", "structure": {"cell": {"a": 4.8, "b": 5.734, "c": 9.975}, "sites": [["Pd", "2a", 0, 0, 0], ["Ag", "2b", 0.5, 0, 0.3349], ["Au", "2a", 0, 0, 0.5001], ["Au", "2b", 0.5, 0, 0.8367], ["Au", "4d", 0, 0.2499, 0.7501], ["Au", "4e", 0.5, 0.2476, 0.0841]], "relaxed_in": "r²SCAN", "starting_structure": "a calculated one from the Alexandria database"}, "values": {"sites": {"Au1": {"isomer_shift_mm_per_s": null, "quadrupole_splitting_mm_per_s": -0.55, "Vzz_1e21_V_per_m2": -4.61, "asymmetry": 0.86, "Vzz_axis": "along b (towards a neighbouring Pd)"}, "Au2": {"isomer_shift_mm_per_s": null, "quadrupole_splitting_mm_per_s": 0.55, "Vzz_1e21_V_per_m2": 5.17, "asymmetry": 0.23, "Vzz_axis": "along b (towards a neighbouring Ag)"}, "Au3": {"isomer_shift_mm_per_s": null, "quadrupole_splitting_mm_per_s": -0.54, "Vzz_1e21_V_per_m2": -4.56, "asymmetry": 0.85, "Vzz_axis": "towards a neighbouring Pd"}, "Au4": {"isomer_shift_mm_per_s": null, "quadrupole_splitting_mm_per_s": 0.54, "Vzz_1e21_V_per_m2": 5.01, "asymmetry": 0.26, "Vzz_axis": "towards a neighbouring Ag"}}}, "ground_state": {"method": "r²SCAN", "program": "dft", "energy_above_hull_meV_per_atom": 11, "magnetic_order": "none"}, "notes_on_the_results": {"notes": ["The parameters are for atoms at rest. Velocities are for the γ ray of 77.3 keV. The splitting has the sign of eQVzz, for the ground level's tabulated quadrupole moment Q of +547 mb (Stone, IAEA, INDC(NDS)-0833, 2021). A site's number counts its element's sites in the structure's order.", "At Au1 the isomer shift comes out as −0.23 mm/s.", "At Au2 the isomer shift comes out as −0.21 mm/s.", "At Au2, a coarser mesh of k-points changes the quadrupole splitting by 0.03 mm/s.", "At Au3 the isomer shift comes out as −0.23 mm/s.", "At Au4 the isomer shift comes out as −0.22 mm/s.", "At Au4, a coarser mesh of k-points changes the quadrupole splitting by 0.03 mm/s.", "By Löwdin's projections in the DFT code, Au1's d orbitals hold 9.78 electrons, and dxy + dx²−y² − (dxz + dyz)/2 − dz² is 0.00, with z along the axis of Vzz; Au2's d orbitals hold 9.78 electrons, and dxy + dx²−y² − (dxz + dyz)/2 − dz² is −0.01, with z along the axis of Vzz; Au4's d orbitals hold 9.78 electrons, and dxy + dx²−y² − (dxz + dyz)/2 − dz² is −0.01, with z along the axis of Vzz. These counts move charge from anions to cations, so they compare only between sites with like neighbours, and to about 0.03 electron. A positive imbalance makes Vzz more positive, but uneven p orbitals, which aren't counted, often outweigh it.", "The isomer shift is against a source in Pt, from the density at the nucleus by a straight line that is fitted to the measured shifts of 12 sites. It misses those by nearly a fifth of their range, so the shift isn't given as a value.", "The remaining notes are on the crystal's structure and ground state.", "The crystal's structure is within 0.1 Å of space group P-6m2.", "The crystal lies 11 meV per atom above another structure of this formula, one from Alexandria in space group P4/mmm."]}, "run_times": {"this_property": ["r²SCAN single point with electric field gradients (8 atoms, 2,880 k-points): 2.4 min on 4 vCPUs (Intel Xeon).", "r²SCAN single point with electric field gradients on a coarser k-mesh as a check (8 atoms, 1,344 k-points): 76 s on 4 vCPUs (Intel Xeon).", "r²SCAN single point (8 atoms, 720 k-points): 44 s on 4 vCPUs (AMD EPYC).", "Together these used 18 vCPU-minutes."]}}